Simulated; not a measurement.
{"formula": "Co(NH3)6(SeCN)Cl2", "space_group": "C2/m", "property": "effective masses", "method": {"name": "r²SCAN+rVV10 without spin–orbit coupling or phonons, as the bare bands' conductivity masses, averaged over each edge's carriers at 300 K", "program": "The DFT code and BoltzTraP2 26.3.1"}, "notes": ["A carrier's mass is the harmonic mean over directions.", "The distance to the next band is the least at one k-point, among the states within 0.1 eV of the edge.", "A density-of-states mass gives the effective density of states at 300 K, and can lie under the conductivity mass where a band isn't parabolic.", "Values are capped at 50 mₑ. A heavier mass is only rough, and the interpolation's noise can make it far too light.", "Coordinates of k are in the reciprocal axes of the conventional cell.", "The remaining notes are on the crystal's structure and ground state.", "In a crystal of molecules, the gap in r²SCAN+rVV10 was typically 35 to 45% narrower than by G₀W₀ in our tests.", "r²SCAN puts the magnetic metals Cr, Fe and Co too low in energy beside many of their compounds, so this crystal's energy above the hull may be too high."], "values": {"electron_mass_mₑ": 13, "electron_masses_by_direction_mₑ": {"along b": 4.6, "at 8° from the normal to the ab plane": "over 50", "at 8° from a": "over 50"}, "electron_density_of_states_mass_mₑ": 12, "effective_density_of_conduction_states_at_300_K_per_cm3": 1e+21, "conduction_bottom_at": "zone-boundary point k = (0.5, 0.5, −0.5)", "distance_to_the_next_conduction_band_eV": 0.01, "hole_mass_mₑ": 4.1, "hole_masses_by_direction_mₑ": {"along b": 1.8, "along a": 6.1, "normal to the ab plane": "over 50"}, "hole_density_of_states_mass_mₑ": 4.3, "effective_density_of_valence_states_at_300_K_per_cm3": 2.2e+20, "valence_top_at": "Γ", "distance_to_the_next_valence_band_eV": 0.01}, "structure": {"cell": {"a": 12.822, "b": 7.066, "c": 13.85, "beta": 115.55}, "sites": [["Co", "2a", 0, 0, 0], ["Co", "2d", 0, 0.5, 0.5], ["C", "4i", 0.2291, 0, 0.8058], ["N", "4i", 0.0748, 0, 0.1565], ["N", "4i", 0.1418, 0, 0.8133], ["N", "4i", 0.3979, 0, 0.5707], ["N", "8j", 0.0919, 0.3, 0.5982], ["N", "8j", 0.108, 0.1928, 0.9976], ["H", "4i", 0.0142, 0, 0.1865], ["H", "4i", 0.3115, 0, 0.518], ["H", "8j", 0.0908, 0.3843, 0.3818], ["H", "8j", 0.039, 0.1907, 0.598], ["H", "8j", 0.0962, 0.3183, 0.0282], ["H", "8j", 0.1046, 0.22, 0.9238], ["H", "8j", 0.1317, 0.3454, 0.6761], ["H", "8j", 0.1252, 0.1165, 0.1878], ["H", "8j", 0.1523, 0.2419, 0.5776], ["H", "8j", 0.1911, 0.152, 0.0463], ["Se", "4i", 0.3659, 0, 0.7981], ["Cl", "4i", 0.1239, 0, 0.4206], ["Cl", "4i", 0.3522, 0, 0.1704]], "relaxed_in": "r²SCAN+rVV10", "starting_structure": "a measured one from the Crystallography Open Database"}, "ground_state": {"method": "r²SCAN+rVV10", "program": "dft", "energy_above_hull_meV_per_atom": 3, "magnetic_order": "none"}, "notes_on_the_results": {"notes": ["Electrons, whose edge lies at the zone-boundary point k = (0.5, 0.5, −0.5): 4.61 mₑ along b, 240 at 8° from the normal to the ab plane and 250 at 8° from a, with a harmonic mean of 13.3. Their density-of-states mass, with all bands and valleys, is 11.9 mₑ. At the edge's own wavevector, the next band lies 0.11 eV higher. Among the states within 0.1 eV of the edge, that vertical distance falls to about 0.01 eV.", "Holes, whose edge lies at Γ: 1.82 mₑ along b, 6.08 along a and 59 normal to the ab plane, with a harmonic mean of 4.11. Their density-of-states mass, with all bands and valleys, is 4.29 mₑ. At the edge's own wavevector, the next band lies 0.11 eV lower. Among the states within 0.1 eV of the edge, that vertical distance falls to about 0.01 eV."], "on_the_method": {"known_error": "We have no test on crystals of molecules or on bands as narrow as its electrons' and holes', whose masses depend strongly on the functional, and whose real carriers often hop as small polarons."}}, "run_times": {"this_property": ["r²SCAN+rVV10 single point with band energies, 4 runs (60 atoms, 25 k-points): from 11 s (bands at 34 k-points) to 2.1 min (bands at 320 k-points) on 16 vCPUs, summing to 3.8 min.", "BoltzTraP2, band interpolation and Boltzmann transport (60 atoms, 8 bands, 225 irreducible k-points): 5 s on 4 vCPUs (AMD EPYC).", "Together these used 61 vCPU-minutes."]}}